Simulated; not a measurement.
{"formula": "Cs3Ag2ScCl8", "space_group": "P-3m1", "property": "spin–orbit splittings at the band edges", "method": {"name": "r²SCAN with spin–orbit coupling", "program": "dft", "known_error": "In our tests on 11 semiconductors with no atom heavier than tellurium, r²SCAN's split-off energies were typically 5% under the measured ones (in Carrier and Wei, arXiv:cond-mat/0403409), while its gaps are usually too narrow, and its spin splittings have had only one test against measurement (Sakano et al., arXiv:1205.3005)."}, "notes": ["The bands, and so the gap, were made self-consistent with spin–orbit coupling, with no atom moved.", "The crystal has an inversion, which with time reversal keeps every level twofold, so no band's spins are split.", "The remaining notes are on the crystal's structure and ground state.", "r²SCAN+rVV10 puts Cu's and Ag's filled d levels too high, so such a compound's gap is typically 1 to 2 eV too narrow, and can close."], "values": {"r²SCAN_gap_without_the_coupling_eV": 3.42, "r²SCAN_gap_with_the_coupling_eV": 3.37, "valence_top_at": "M", "conduction_bottom_at": "A", "valence_spin_splitting_meV": 0, "valence_spin_splitting_coefficient_α_eV_Å": 0, "conduction_spin_splitting_meV": 0, "conduction_spin_splitting_coefficient_α_eV_Å": 0}, "structure": {"cell": {"a": 7.162, "c": 9.923}, "sites": [["Cs", "1a", 0, 0, 0], ["Cs", "2d", "1/3", "2/3", 0.3695], ["Ag", "2d", "1/3", "2/3", 0.8059], ["Sc", "1b", 0, 0, 0.5], ["Cl", "2d", "1/3", "2/3", 0.0459], ["Cl", "6i", 0.1601, 0.8399, 0.6503]], "relaxed_in": "r²SCAN+rVV10", "starting_structure": "a calculated one from the Alexandria database"}, "ground_state": {"method": "r²SCAN+rVV10", "program": "dft", "energy_above_hull_meV_per_atom": 82, "magnetic_order": "none"}, "notes_on_the_results": {"notes": ["Without the coupling, the conduction edge at L has three levels within 135 meV. With it, the second pair of levels there lies 123 meV higher than the first, and the third 140 meV higher. The closest fit to one threefold level has a split-off energy of 21 meV. That doesn't count as a value, since unrelated levels can fit so small an energy by chance.", "Without the coupling, the valence edge isn't a threefold level that lies clear of the other bands, so it gets no split-off energy."]}, "run_times": {"this_property": ["r²SCAN single point, 2 runs (14 atoms): 15 s (36 k-points) and 18 s (108 k-points) on 4 vCPUs (Intel Xeon).", "r²SCAN single point with band energies, 2 runs (14 atoms, 36 k-points): 31 s (bands at 30 k-points) and 35 s (bands at 26 k-points) on 4 vCPUs (Intel Xeon).", "r²SCAN+SOC single point with band energies (14 atoms, 36 k-points, with a search for the band edges over many further k-points): 19 s on 16 vCPUs (Intel Xeon).", "Together these used 12 vCPU-minutes."]}}